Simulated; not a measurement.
{"formula": "Sc3Co", "space_group": "Pnma", "property": "electric field gradients and quadrupole couplings", "method": {"name": "r²SCAN", "program": "dft", "known_error": "In our tests on 74 crystals, 83 quadrupole couplings of various elements lay typically 10% from the measured ones, and within 25% four times in five, though small ones can be far off."}, "notes": ["The gradients are for atoms at rest. Vzz is the tensor's principal value of largest size. A coupling is the size of eQVzz/h, for the isotope's tabulated quadrupole moment Q (Stone, IAEA, INDC(NDS)-0833, 2021). A site's number counts its element's sites in the structure's order.", "The remaining notes are on the crystal's structure and ground state.", "A crystal with this formula and space group has been made, but this one began from another, predicted structure, and needn't have the same arrangement of atoms.", "r²SCAN puts the magnetic metals Cr, Fe and Co too low in energy beside many of their compounds, so one that has been made can seem unstable, most of all where that element is among its competing phases."], "caution": "Some of these results are doubtful; see the notes after them.", "values": {"sites": {"Sc1": {"Vzz_1e21_V_per_m2": -2.29, "asymmetry": 0.1, "Vzz_axis": "towards a neighbouring Co", "isotope": "45Sc", "quadrupole_coupling_size_MHz": 12.2, "highest_NQR_line_MHz": 2.6}, "Sc2": {"Vzz_1e21_V_per_m2": -3.01, "asymmetry": 0.57, "Vzz_axis": "towards a neighbouring Co", "isotope": "45Sc", "quadrupole_coupling_size_MHz": 16.0, "highest_NQR_line_MHz": 3.32}, "Co": {"Vzz_1e21_V_per_m2": 6.71, "asymmetry": 0.44, "isotope": "59Co", "quadrupole_coupling_size_MHz": 68.2, "highest_NQR_line_MHz": 14.3}}}, "structure": {"cell": {"a": 6.386, "b": 8.59, "c": 5.875}, "sites": [["Sc", "4c", 0.0435, 0.25, 0.12], ["Sc", "8d", 0.1757, 0.0628, 0.6786], ["Co", "4c", 0.3966, 0.25, 0.9689]], "relaxed_in": "r²SCAN", "starting_structure": "a calculated one from the Alexandria database"}, "ground_state": {"method": "r²SCAN", "program": "dft", "energy_above_hull_meV_per_atom": 19, "magnetic_order": "none"}, "notes_on_the_results": {"notes": ["At Co, a coarser mesh of k-points may change the gradient by up to a quarter, or by 0.04 × 10²¹ V/m² where it is small."]}, "run_times": {"this_property": ["r²SCAN single point with electric field gradients, 2 runs (16 atoms): 20 s (280 k-points) and 39 s (576 k-points) on 16 vCPUs (Intel Xeon)."]}}